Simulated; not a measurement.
{"formula": "Sc2HfAlN", "space_group": "P4/mmm", "property": "orbital make-up of the electronic states", "method": {"name": "r²SCAN, with Löwdin's projections of the states", "program": "our DFT code", "known_error": "In our tests on 61 crystals, our DFT code and VASP agreed within 0.05 eV on a centre and 1 point on a share nine times in ten, but another choice of orbitals often changes a share by 10 to 60% of itself, and typically moves a centre by 0.1 eV, or by 0.3 for an early metal's d and 0.7 for a metal's p."}, "notes": ["Our DFT code projects the states on free atoms' orbitals, made orthogonal by Löwdin's method, and our own script averages over energy, so counts and shares are approximate.", "A shell's centre is the mean energy of the middle 80% of its filled states, over all its element's atoms, and its marks are the means around their 10% and 90% points. Its count includes its share of the bonds, so a formally empty shell has one too.", "What a shell has below the lowest energy that is counted, as in the 2s bands of N, O and F, is left out, so its count can be short.", "Energies are from the Fermi level, and states are counted down to −12 eV. A shell may have gaps between its marks, so its centre is a mean and needn't be a level. Weight in a distant band can pull a mark far out, and the centre too.", "Densities of states are of both spins, and are converged to about 5%, except beside narrow peaks and in dips. Those at the Fermi level are averaged over about 0.1 eV, so beside a steep edge they take in its tail.", "The rest of the states lies in shells that aren't named, such as most elements' outer s, or in no orbital, as between the atoms. Most metals' empty p shells aren't projected on, so their neighbours' counts and shares take in part of that weight.", "The d shell of Sc is wide enough to take in part of the neighbours' states, so its weight in the filled states and at the Fermi level can be too high.", "These states are calculated without spin–orbit coupling, which would split Hf 5d."], "structure": {"cell": {"a": 4.387, "c": 4.389}, "sites": [["Sc", "2e", 0, 0.5, 0.5], ["Hf", "1a", 0, 0, 0], ["Al", "1c", 0.5, 0.5, 0], ["N", "1b", 0, 0, 0.5]], "relaxed_in": "r²SCAN", "starting_structure": "a calculated one from the Alexandria database"}, "values": {"filled_shells": {"Sc 3d": {"electrons_per_atom": 1.8, "centre_eV": -2.35, "lower_mark_eV": -5.6, "upper_mark_eV": -0.3}, "Hf 5d": {"electrons_per_atom": 2.9, "centre_eV": -2.6, "lower_mark_eV": -5.8, "upper_mark_eV": -0.4}, "Al 3p": {"electrons_per_atom": 2.6, "centre_eV": -2.36, "lower_mark_eV": -4.4, "upper_mark_eV": -1.6}, "N 2p": {"electrons_per_atom": 4.2, "centre_eV": -5.0, "lower_mark_eV": -6.4, "upper_mark_eV": -3.7}}, "states_at_the_fermi_level_per_eV_per_atom": 0.49, "mean_states_per_eV_per_atom_in_ranges_from_the_fermi_level": {"−1.5 to 0 eV": 0.31, "−0.3 to 0 eV": 0.46, "0 to 0.3 eV": 0.55, "0 to 1.5 eV": 0.92}, "shares_at_the_fermi_level_percent": {"Sc 3d": 56, "Hf 5d": 33, "N 2p": 2, "Al 3p": 1, "the rest": 8}, "states_at_the_fermi_level_per_eV_per_atom_of_its_element": {"Sc 3d": 0.69, "Hf 5d": 0.81, "Al 3p": 0.034, "N 2p": 0.049}}, "ground_state": {"method": "r²SCAN", "program": "our DFT code", "energy_above_hull_meV_per_atom": 63, "magnetic_order": "none"}, "notes_on_the_results": {"notes": ["Within 1.5 eV of the Fermi level the density of states, per eV and atom and averaged over about 0.1 eV, is highest (1.79) at +1.20 eV. It stays above half of that from +0.88 to +1.43 eV. Within 1.5 eV of the Fermi level it is lowest (0.12) at −1.20 eV."]}, "run_times": {"this_property": ["Our DFT code, r²SCAN single point with density of states (5 atoms, 8×8×8 k-mesh, 15×15×15 k-mesh for the density of states): 21 s on 4 vCPUs (AMD EPYC)."]}}